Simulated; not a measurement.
{"formula": "CmFeC2", "space_group": "Amm2", "property": "Bader charges", "method": {"name": "r²SCAN, with Bader's analysis of the density", "program": "our DFT code", "known_error": "In our tests on over 100 crystals, our DFT code's and VASP's mean charges of an element differed by 0.01 e in the median, and by about 0.3 e at most, in perchlorates, where our DFT code's match a calculation with all the electrons."}, "notes": ["A Bader charge is not an oxidation state: in a salt it's usually smaller, and in an alloy it also counts how the atoms share the space.", "Our own script averages the atoms' charges, and gives any maximum of the density on a bond between two like atoms of a non-metal or metalloid to those atoms.", "Electrons between the atoms, as in an electride, count as an atom's unless the density has a maximum there.", "The values leave out spin–orbit coupling.", "The remaining notes are on the crystal's structure and ground state.", "Nearly all the compounds of Cm from which the hull is built are copies of like elements' compounds, so a missing competing phase is likelier than usual.", "r²SCAN puts the magnetic metals Cr, Fe and Co too low in energy beside many of their compounds, so one that has been made can seem unstable, most of all where that element is among its competing phases.", "r²SCAN can give a metal moments that are too large, or that the real one lacks, and can choose the wrong order."], "caution": "The crystal's structure or ground state is in some doubt; see the notes after the results.", "structure": {"cell": {"a": 3.864, "b": 4.541, "c": 5.949}, "sites": [["Cm", "2a", 0, 0, 0], ["Fe", "2b", 0.5, 0, 0.4058], ["C", "4e", 0.5, 0.1552, 0.7152]], "relaxed_in": "r²SCAN", "starting_structure": "a calculated one, made by putting other elements into a structure from the Materials Project or the Crystallography Open Database, with its cell estimated from like compounds, by learned potentials and a fit to DFT's volumes"}, "values": {"mean_charges_e": {"Cm": 1.61, "Fe": 0.46, "C": -1.04}, "mean_basin_volumes_Å3": {"Cm": 18.3, "Fe": 12.2, "C": 10.9}}, "ground_state": {"method": "r²SCAN", "program": "our DFT code", "energy_above_hull_meV_per_atom": 23, "magnetic_order": "antiferromagnetic"}, "notes_on_the_results": {"notes": ["The remaining notes are on the crystal's structure and ground state.", "Another structure of this formula, one built by analogy with a form of SmCoC₂, in space group Cc, lies 19 meV per atom below the crystal.", "In its magnetic order, a distortion strains the crystal by up to 0.9% and shifts atoms by up to 0.02 Å, which is averaged out in the structure that is given."]}, "run_times": {"this_property": ["Our DFT code, r²SCAN single point with Bader charges (8 atoms, 936 k-points, spin-polarised): 97 s on 16 vCPUs (Intel Xeon)."]}}